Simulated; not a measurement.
{"title": "On α-AlF₃(01-12) with one added AlF₃ unit, Al(CH₃)₃ hands one CH₃ to one Al atom, and leaves with one of the surface's halogen atoms", "sort": "barrier of a ligand exchange", "process": "A model of a step in thermal atomic layer etching. Materials and reagents are varied systematically, so this pair needn't be a known or workable etch.", "equation": "F* + Al(CH₃)₃ → CH₃* + AlF(CH₃)₂", "notation": "A star marks what is bound to the surface. Each gas is the one written molecule, though some would condense or form dimers, as those of Al and Ga do strongly.", "surface": "α-AlF₃(01-12) with one added AlF₃ unit. The reacting atom is the added Al. It starts with 5 F as neighbours, of which 1 F is terminal. Only paths that hand the ligand to that atom were searched.", "series": [{"series": "On fluorides and fluorinated surfaces, Al(CH₃)₃ hands one CH₃ to a metal atom, and leaves with one of the surface's halogen atoms", "what_changes": "the surface", "here": "α-AlF₃(01-12) with one added AlF₃ unit"}, {"series": "On surfaces of AlF₃, Al(CH₃)₃ hands one CH₃ to a metal atom, and leaves with one of the surface's halogen atoms", "what_changes": "the face or the site", "here": "α-AlF₃(01-12) with one added AlF₃ unit"}, {"series": "On α-AlF₃(01-12) with one added AlF₃ unit, a reagent hands one CH₃ to one Al atom, and leaves with one of the surface's halogen atoms", "what_changes": "the reagent", "here": "Al(CH₃)₃"}, {"series": "On α-AlF₃(01-12) with one added AlF₃ unit, M(CH₃)₃ hands one CH₃ to one Al atom, and leaves with one of the surface's halogen atoms", "what_changes": "the central atom M", "here": "Al"}, {"series": "On α-AlF₃(01-12) with one added AlF₃ unit, a compound of Al hands one CH₃ to one Al atom, and leaves with one of the surface's halogen atoms", "what_changes": "the ligands that stay", "here": "Al(CH₃)₃"}, {"series": "On α-AlF₃(01-12) with one added AlF₃ unit, Al(CH₃)₂L hands one L to one Al atom, and leaves with one of the surface's halogen atoms", "what_changes": "the ligand L", "here": "CH₃"}, {"series": "On α-AlF₃(01-12) with one added AlF₃ unit, Al(CH₃)₃ hands one CH₃ after another to one Al atom", "what_changes": "the number that the atom has already", "here": 0}, {"series": "On α-AlF₃(01-12) with one added AlF₃ unit, AlL₃ hands one L to one Al atom, and leaves with one of the surface's halogen atoms", "what_changes": "the ligand L", "here": "CH₃"}], "method": {"slab": "The slab was cut from the crystal, at r²SCAN+rVV10's lattice, as a stoichiometric and nonpolar one whose ending the learned potential PET-MAD chose. Both its sides were relaxed in r²SCAN+rVV10 before its lowest atoms were held. One formula unit was then put on top, in the lowest place that the potential found, as a model of a rough surface. For this record DFT relaxed all but the 56 held atoms of the slab's 196 (Al₄₉F₁₄₇), in a periodic cell of 13.87 by 13.87 Å at 88° (1.92 nm²) that is 30 Å high.", "dft": "Plane-wave PAW DFT, with a cutoff of 570 eV (around which the plane waves fade out), the Γ point alone, Gaussian smearing of 0.02 eV and a dipole correction. Each gas is one molecule in a box, at the same cutoff. Structures were converged on r²SCAN+rVV10's own forces, to 0.03 eV/Å unless a doubt says otherwise, by our optimiser, in which a learned potential only chooses the next point. Each energy is then a single point with a search for lower electronic states, magnetic ones included. The values in HSE06-D3(BJ), rev-vdW-DF2, RPBE and ωB97M-V are such single points on r²SCAN+rVV10's structures, and not those methods' own minima or saddles. RPBE has no dispersion term, so can put a state that dispersion binds, as it does a large adsorbed molecule, far too high.", "search": "Paths were searched with the potential PET-MAD (PET-MAD-S 1.6, learned from r²SCAN without spin), with D3(BJ) added. From 45 choices of reacting atoms it relaxed 224 poses with the bonds half made, tried to climb from 39 of them to saddles, and drove the bonds from 20 other starts, and found 21 paths, repeats included. The choices were of these sorts: Al goes to a terminal F of the same Al atom; Al goes to a bridging F of the same Al atom; Al goes to a bridging F that isn't bonded to that Al atom. 2 of the lowest paths were then tried in DFT. The record gives one that runs downhill from the gas if there is one, and otherwise the lowest, preferring those without side reactions. Each saddle has a negative curvature in DFT, and was followed down on both sides. A lower path, or another reaction altogether, may exist. Any barrier between the gas and the path's start wasn't searched for in DFT. Where a path's products lie above its saddle, it was ranked mostly by their energy in the potential. The potential also searched for deeper bound states, from about 30 starts in which the ligand had already passed.", "zero_point_terms": "They are harmonic, from the vibrations of 19 atoms at and around the reacting bonds, with all the others held.", "warnings": "The optimiser's points go through the program's interface for dynamics, which can warn of a trajectory's energy whenever the search jumps to an unrelated structure. A real change of electronic state at a given structure shows against its single point, and is then listed as a doubt."}, "known_errors": ["This sort missed our check against the temperatures at which chlorosilanes begin to exchange Cl for F on fluoride powders, which tests only an order. Over 14 cases, the path's highest point over the free reagent in r²SCAN+rVV10 put 16 of 22 like pairs (73%) in the measured order, where the mark was 75% and chance gives 50%. No other reagent or sort of surface was tested. Si(CH₃)₄, which doesn't react, lay above SiCl₄ on 5 of the 5 fluorides that have both values, where the mark was 5 of 6. No single step's measured barrier was found.", "A search with twice the effort and another seed led DFT to a highest saddle or a product over 0.1 eV lower in 8 of 28 repeated cases (by up to 1.19 eV), and to another sort of outcome in 3. On bare oxides alone, it found a lower one in 4 of 7. A finer k-mesh changed 14 cases' energies by 0.003 eV on average (0.4% of their mean size), and by at most 0.01.", "Molecules and crystals passed our check of the changes between like cases, against measured or tabulated enthalpies, which include the vibrations that these energies lack. r²SCAN+rVV10's mean errors, with their shares of the enthalpies' mean size, were 0.17 eV (5%) for 19 sublimations of halides, 0.10 eV (9%) for 13 gaseous dimers and adducts, 0.31 eV (33%) for 9 gas reactions that each exchange two to four F for Cl (half of it from InF₃ alone) and 0.33 eV (35%) for 4 reactions that form gaseous acetylacetonates. In the first two groups its values mostly lie above the enthalpies. On r²SCAN+rVV10's structures the four shares were 4, 8, 50 and 52% in HSE06-D3(BJ); 11, 10, 39 and 46% in rev-vdW-DF2; 43, 42, 41 and 53% in RPBE; 4, 5, 35 and 24% in ωB97M-V.", "Energies are electronic ones, extrapolated to no smearing, with no zero-point, thermal or entropy terms and no spin–orbit coupling. They hold for this slab and coverage, and the slab's size wasn't varied for this case."], "doubts": ["Some of these results are doubtful; see the notes after them."], "reacting_bonds": {"site_and_mechanism": "Al goes to a terminal F of the same Al atom", "bonds_to_form": ["C206–Al193", "Al197–F195"], "bonds_to_break": ["Al197–C206"], "bonds_free_to_break_or_stay": ["F195–Al193"]}, "outcome": "Two saddles were found on the path. This path's largest rise is from the path's end to the products apart. Off this path, a larger rise is the leaving molecule's desorption (with any later settling of the surface), after the exchange, from the most strongly bound state that a separate search found.", "values": [{"quantity": "barrier", "definition": "The energy of saddle 1 less that of the adsorbed complex. It's the path's largest rise from a minimum to a later saddle. The path itself starts 1.29 eV above the latter, and no barrier between those two was calculated.", "eV": {"r²SCAN+rVV10": 1.54, "HSE06-D3(BJ)": 1.49, "rev-vdW-DF2": 1.38, "RPBE": 0.86, "ωB97M-V": 1.52}, "agreement": "The slab's 4 methods with dispersion span 0.16 eV, or 10% of r²SCAN+rVV10's value.", "zero_point_term_to_add_eV": {"r²SCAN+rVV10": -0.08}}, {"quantity": "saddle's energy from the gas", "definition": "The energy of saddle 1 less that of the reactants apart. It's negative where the saddle lies below the gas's level.", "eV": {"r²SCAN+rVV10": -0.42, "HSE06-D3(BJ)": -0.35, "rev-vdW-DF2": -0.24, "RPBE": 0.28, "ωB97M-V": -0.37}, "agreement": "The slab's 4 methods with dispersion agree on the sign, and span 0.18 eV, or 43% of r²SCAN+rVV10's value. RPBE, without dispersion, has the opposite sign to r²SCAN+rVV10.", "zero_point_term_to_add_eV": {"r²SCAN+rVV10": 0.06}}, {"quantity": "reverse barrier", "definition": "The energy of saddle 1 less that of the path's end. It's the largest such rise on the way back from the path's end.", "eV": {"r²SCAN+rVV10": 2.06, "HSE06-D3(BJ)": 1.99, "rev-vdW-DF2": 2.01, "RPBE": 1.59, "ωB97M-V": 2.09}, "agreement": "The slab's 4 methods with dispersion span 0.10 eV, or 5% of r²SCAN+rVV10's value.", "zero_point_term_to_add_eV": {"r²SCAN+rVV10": -0.03}}, {"quantity": "largest rise", "definition": "Each method's own largest rise from one state to a later one, between the reactants and the products, among the path's states that it calculated. In r²SCAN+rVV10 it's from the path's end to the products apart.", "eV": {"r²SCAN+rVV10": 2.17, "HSE06-D3(BJ)": 2.01, "rev-vdW-DF2": 1.87, "RPBE": 0.96, "ωB97M-V": 2.11}, "agreement": "The slab's 4 methods with dispersion span 0.30 eV, or 14% of r²SCAN+rVV10's value.", "zero_point_term_to_add_eV": {"r²SCAN+rVV10": -0.07}}, {"quantity": "adsorption energy", "definition": "The energy of the adsorbed complex less that of the reactants apart. It's negative where the gas binds. That state is a chemically bound adduct, with Al197–F184 formed. Only places near the reacting sites were searched.", "eV": {"r²SCAN+rVV10": -1.96, "HSE06-D3(BJ)": -1.84, "rev-vdW-DF2": -1.62, "RPBE": -0.58, "ωB97M-V": -1.88}, "agreement": "The slab's 4 methods with dispersion agree on the sign, and span 0.34 eV, or 17% of r²SCAN+rVV10's value. RPBE, without dispersion, has the same sign as r²SCAN+rVV10.", "zero_point_term_to_add_eV": {"r²SCAN+rVV10": 0.13}}, {"quantity": "reaction energy", "definition": "The energy of the products apart less that of the reactants apart. It's negative where the step releases energy. The surface after was relaxed from this path's end, and may not be in its lowest form.", "eV": {"r²SCAN+rVV10": -0.31, "HSE06-D3(BJ)": -0.33, "rev-vdW-DF2": -0.38, "RPBE": -0.36, "ωB97M-V": -0.35}, "agreement": "The slab's 4 methods with dispersion agree on the sign, and span 0.07 eV, or 23% of r²SCAN+rVV10's value. RPBE, without dispersion, has the same sign as r²SCAN+rVV10.", "zero_point_term_to_add_eV": {"r²SCAN+rVV10": 0.01}}, {"quantity": "reaction energy before anything leaves", "definition": "The energy of the path's end less that of the reactants apart.", "eV": {"r²SCAN+rVV10": -2.48, "HSE06-D3(BJ)": -2.35, "rev-vdW-DF2": -2.25, "RPBE": -1.32, "ωB97M-V": -2.46}, "agreement": "The slab's 4 methods with dispersion agree on the sign, and span 0.23 eV, or 9% of r²SCAN+rVV10's value. RPBE, without dispersion, has the same sign as r²SCAN+rVV10.", "zero_point_term_to_add_eV": {"r²SCAN+rVV10": 0.08}}, {"quantity": "desorption energy of what leaves", "definition": "The energy of the products apart less that of the path's end. It includes the surface's relaxation afterwards, and no barrier to it was searched for.", "eV": {"r²SCAN+rVV10": 2.17, "HSE06-D3(BJ)": 2.01, "rev-vdW-DF2": 1.87, "RPBE": 0.96, "ωB97M-V": 2.11}, "agreement": "The slab's 4 methods with dispersion agree on the sign, and span 0.30 eV, or 14% of r²SCAN+rVV10's value. RPBE, without dispersion, has the same sign as r²SCAN+rVV10.", "zero_point_term_to_add_eV": {"r²SCAN+rVV10": -0.07}}, {"quantity": "energy of the deepest bound state that a separate search found", "definition": "From the reactants apart. The potential proposed it, and DFT relaxed it. The way into it wasn't calculated. In it the exchange is done, and the molecule that is to leave is still adsorbed. It has the bonds Al17–F195 1.79, F179–Al197 1.85, Al193–C206 1.91, F195–Al197 1.80, Al197–C198 1.94 and Al197–C202 1.94 Å.", "eV": {"r²SCAN+rVV10": -3.2, "HSE06-D3(BJ)": -3.07, "rev-vdW-DF2": -2.88, "RPBE": -1.97, "ωB97M-V": -3.15}, "agreement": "The slab's 4 methods with dispersion agree on the sign, and span 0.32 eV, or 10% of r²SCAN+rVV10's value. RPBE, without dispersion, has the same sign as r²SCAN+rVV10."}, {"quantity": "rise from that state", "definition": "The energy of the leaving gas and the surface after the step, less that state's. It is the leaving molecule's desorption (with any later settling of the surface), after the exchange, from the most strongly bound state that a separate search found. It matters only if the molecule reaches that state. The other values count from the path's own states.", "eV": {"r²SCAN+rVV10": 2.9, "HSE06-D3(BJ)": 2.74, "rev-vdW-DF2": 2.51, "RPBE": 1.61, "ωB97M-V": 2.81}, "agreement": "The slab's 4 methods with dispersion span 0.39 eV, or 13% of r²SCAN+rVV10's value."}], "rate_constants": {"about": "log₁₀ of rates in s⁻¹ over one saddle at one site, by harmonic transition-state theory. Each takes its method's energies, and r²SCAN+rVV10's quantum vibrations of the atoms that the zero-point terms cover, with those under 50 cm⁻¹ raised to that. The spread is that of the methods with dispersion. It isn't the whole error, since tunnelling, other paths, anharmonic motion and the other atoms' entropy are left out. None is given where a barrier is too low for the theory, or from a molecule that the method binds by under 3kT. They haven't been checked against measurements, and aren't rates of growth or etching.", "tables": [{"of": "From the gas over saddle 1. It's for a free site and an ideal gas at 1 Torr, and holds while adsorbed molecules mostly desorb again. None is given where they would mostly fill the site. The products lie above this saddle, so the whole step can be far slower.", "rates": [{"celsius": 350, "log10_per_second": {"r²SCAN+rVV10": null, "HSE06-D3(BJ)": 2.2, "rev-vdW-DF2": 1.3, "RPBE": -2.9, "ωB97M-V": 2.3}}]}, {"of": "From the adsorbed complex over saddle 1. The molecule can desorb instead, so this doesn't rank gases by how readily they react. The products lie above this saddle, so the whole step can be far slower.", "rates": [{"celsius": 150, "log10_per_second": {"r²SCAN+rVV10": -3.5, "HSE06-D3(BJ)": -2.9, "rev-vdW-DF2": -1.7, "RPBE": 4.6, "ωB97M-V": -3.2}, "spread_in_decades": 1.8}, {"celsius": 250, "log10_per_second": {"r²SCAN+rVV10": -0.1, "HSE06-D3(BJ)": 0.4, "rev-vdW-DF2": 1.4, "RPBE": 6.5, "ωB97M-V": 0.1}, "spread_in_decades": 1.5}, {"celsius": 350, "log10_per_second": {"r²SCAN+rVV10": 2.2, "HSE06-D3(BJ)": 2.7, "rev-vdW-DF2": 3.5, "RPBE": 7.8, "ωB97M-V": 2.4}, "spread_in_decades": 1.3}]}, {"of": "Backwards from the path's end over saddle 1. The molecule can desorb instead, so this doesn't rank gases by how readily they react.", "rates": [{"celsius": 150, "log10_per_second": {"r²SCAN+rVV10": -11.3, "HSE06-D3(BJ)": -10.6, "rev-vdW-DF2": -10.8, "RPBE": -5.8, "ωB97M-V": -11.7}, "spread_in_decades": 1.1}, {"celsius": 250, "log10_per_second": {"r²SCAN+rVV10": -6.7, "HSE06-D3(BJ)": -6.1, "rev-vdW-DF2": -6.3, "RPBE": -2.2, "ωB97M-V": -7.0}, "spread_in_decades": 0.9}, {"celsius": 350, "log10_per_second": {"r²SCAN+rVV10": -3.5, "HSE06-D3(BJ)": -3.0, "rev-vdW-DF2": -3.2, "RPBE": 0.2, "ωB97M-V": -3.8}, "spread_in_decades": 0.8}]}]}, "notes": ["Where two minima follow each other on the path, the saddle between them wasn't located. They can differ in conformation or in bonding.", "The bond Al197–F195 is already made at the path's start, so the reagent is chemically bound there, and any barrier to that bond's forming is unknown."], "states": {"about": "All of these are r²SCAN+rVV10's, unless a key names another method. An atom's number is its place in the cell, and a bonded neighbour is any atom within about 1.3 times the sum of the covalent radii, which at a saddle can be a mere contact. Energies count from the surface before the step, with any arriving gas far away. An imaginary wavenumber is from DFT's curvature along a direction that the optimiser's model gave, so its size is a lower limit. Stiff vibrations are the harmonic ones above 1300 cm⁻¹, of the atoms around the reacting bonds alone. A slab's gap and edges are those of the whole thin slab at its k-points, surface states and underside included, so they aren't the material's own. Where a molecule has no bound empty level, its LUMO is a state of its box. The dipole is the whole cell's, and is positive where its positive end is on top.", "in_order": [{"state": "the surface before the step", "is": "a minimum", "lengths_Å": {"F195–Al193": 1.63}, "bonded_neighbours_Å": {"Al193": "F195 1.63, F181 1.83, F196 1.84, F194 1.84, F183 1.85", "F195": "Al193 1.63"}, "bader_charges_e": {"Al193": 2.64, "F195": -0.86}, "gap_eV": {"r²SCAN+rVV10": 6.67, "HSE06-D3(BJ)": 8.11}, "band_edges_from_the_vacuum_eV": {"r²SCAN+rVV10": {"highest_filled": -9.94, "lowest_empty": -3.27}, "HSE06-D3(BJ)": {"highest_filled": -11.13, "lowest_empty": -3.02}}, "dipole_e_Å": 0.18}, {"state": "the arriving gas", "is": "a molecule of AlC₃H₉", "lengths_Å": {"Al197–C206": 1.95}, "bonded_neighbours_Å": {"Al197": "C198 1.95, C202 1.95, C206 1.95", "C206": "H209 1.09, H207 1.09, H208 1.10, Al197 1.95"}, "bader_charges_e": {"Al197": 2.35, "C206": -0.75}, "homo_lumo_gap_eV": {"r²SCAN+rVV10": 5.76, "HSE06-D3(BJ)": 6.42}}, {"state": "the adsorbed complex", "is": "a minimum off the path, the lowest that was found with the gas whole, which may lie at another site", "energy_eV": -1.96, "lengths_Å": {"Al197–C206": 1.95, "Al197–F184": 1.84, "C202–Al29": 2.03}, "bonded_neighbours_Å": {"Al29": "F137 1.80, F117 1.81, F98 1.83, F80 1.87, F79 1.88, C202 2.03", "F184": "Al48 1.78, Al197 1.84", "Al197": "F184 1.84, C198 1.93, C206 1.95, C202 2.25, H204 2.00", "C202": "H205 1.09, H203 1.09, H204 1.10, Al29 2.03, Al197 2.25", "C206": "H209 1.09, H207 1.10, H208 1.10, Al197 1.95"}, "bader_charges_e": {"Al29": 2.62, "F184": -0.91, "Al197": 2.42, "C202": -0.79, "C206": -0.76, "sum over the atoms from the gas": 0.15}, "gap_eV": {"r²SCAN+rVV10": 4.71, "HSE06-D3(BJ)": 5.6}, "dipole_e_Å": 0.83, "other_bonds_since_the_reactants": "Al29–C202, F184–Al197 and Al197–H204 formed"}, {"state": "the path's start", "is": "a minimum", "energy_eV": -0.67, "lengths_Å": {"C206–Al193": 3.6, "Al197–F195": 2.06, "Al197–C206": 1.98, "F195–Al193": 1.67}}, {"state": "saddle 1", "is": "a saddle", "energy_eV": -0.42, "lengths_Å": {"C206–Al193": 2.7, "Al197–F195": 1.91, "Al197–C206": 2.02, "F195–Al193": 1.72}, "angles_deg": {"Al197–C206–Al193": 74, "F195–Al193–C206": 76, "C206–Al197–F195": 92, "Al193–F195–Al197": 106}, "imaginary_wavenumber_per_cm": 127, "bonded_neighbours_Å": {"Al193": "F195 1.72, F181 1.82, F194 1.84, F196 1.88, F183 1.89", "F195": "Al193 1.72, Al197 1.91", "Al197": "F195 1.91, C202 1.94, C198 1.96, C206 2.02", "C206": "H209 1.09, H207 1.09, H208 1.11, Al197 2.02"}, "bader_charges_e": {"Al193": 2.64, "F195": -0.92, "Al197": 2.42, "C206": -0.78}, "gap_eV": {"r²SCAN+rVV10": 3.58, "HSE06-D3(BJ)": 4.46}, "dipole_e_Å": 0.37}, {"state": "intermediate 1", "is": "a minimum", "energy_eV": -0.64, "lengths_Å": {"C206–Al193": 2.09, "Al197–F195": 1.78, "Al197–C206": 2.21, "F195–Al193": 1.87}}, {"state": "intermediate 2", "is": "a minimum", "energy_eV": -0.64, "lengths_Å": {"C206–Al193": 2.08, "Al197–F195": 1.78, "Al197–C206": 2.21, "F195–Al193": 1.86}}, {"state": "saddle 2", "is": "a saddle", "energy_eV": -0.57, "lengths_Å": {"C206–Al193": 1.95, "Al197–F195": 1.7, "Al197–C206": 2.58, "F195–Al193": 2.32}, "angles_deg": {"Al197–C206–Al193": 92, "F195–Al193–C206": 79, "C206–Al197–F195": 76, "Al193–F195–Al197": 109}, "imaginary_wavenumber_per_cm": 44, "bonded_neighbours_Å": {"Al193": "F196 1.86, F183 1.87, F181 1.90, F194 1.96, F195 2.32, C206 1.95", "F195": "Al197 1.70, Al193 2.32", "Al197": "F195 1.70, C202 1.93, C198 1.94", "C206": "H209 1.09, H207 1.10, H208 1.10, Al193 1.95"}, "bader_charges_e": {"Al193": 2.58, "F195": -0.91, "Al197": 2.43, "C206": -0.76}, "gap_eV": {"r²SCAN+rVV10": 4.62, "HSE06-D3(BJ)": 5.52}, "dipole_e_Å": 1.09}, {"state": "the path's end", "is": "a minimum", "energy_eV": -2.48, "lengths_Å": {"C206–Al193": 1.9, "Al197–F195": 1.8, "Al197–C206": 4.46, "F195–Al193": 5.5}, "bonded_neighbours_Å": {"Al193": "F181 1.75, F194 1.79, F196 1.80, C206 1.90", "F195": "Al44 1.79, Al197 1.80", "Al197": "F195 1.80, F183 1.86, C198 1.93, C202 1.93", "C206": "H207 1.09, H208 1.09, H209 1.09, Al193 1.90"}, "bader_charges_e": {"Al193": 2.53, "F195": -0.91, "Al197": 2.46, "C206": -0.79}, "gap_eV": {"r²SCAN+rVV10": 4.47, "HSE06-D3(BJ)": 5.35}, "dipole_e_Å": 1.03, "other_bonds_since_the_reactants": "Al44–F195 and F183–Al197 formed, and F183–Al193 parted"}, {"state": "the surface after the step", "is": "a minimum", "lengths_Å": {"C206–Al193": 1.91}, "stiff_vibrations_per_cm": [1449, 1451, 3028, 3105, 3108], "bonded_neighbours_Å": {"Al193": "F181 1.85, F194 1.88, F196 1.88, F183 1.89, C206 1.91", "C206": "H208 1.09, H207 1.09, H209 1.09, Al193 1.91"}, "bader_charges_e": {"Al193": 2.55, "C206": -0.77}, "gap_eV": {"r²SCAN+rVV10": 5.41, "HSE06-D3(BJ)": 6.39}, "band_edges_from_the_vacuum_eV": {"r²SCAN+rVV10": {"highest_filled": -8.26, "lowest_empty": -2.85}, "HSE06-D3(BJ)": {"highest_filled": -8.98, "lowest_empty": -2.6}}, "dipole_e_Å": 0.63}, {"state": "the leaving gas", "is": "a molecule of AlC₂H₆F", "lengths_Å": {"Al197–F195": 1.66}, "bonded_neighbours_Å": {"F195": "Al197 1.66", "Al197": "F195 1.66, C202 1.94, C198 1.94"}, "bader_charges_e": {"F195": -0.89, "Al197": 2.41}, "homo_lumo_gap_eV": {"r²SCAN+rVV10": 6.16, "HSE06-D3(BJ)": 6.68}}]}, "structures": {"about": "Positions in Å of the reacting groups and the atoms that hold them, with the vacuum along +z. The minima and saddles are r²SCAN+rVV10's. The slab is periodic in its plane, so two bonded atoms may be printed a cell apart.", "the path's start": "Al44 0.61 7.32 14.61; F181 3.52 0.85 16.36; F183 1.05 3.36 16.59; Al193 2.31 2.06 16.93; F194 1.08 0.83 16.38; F195 2.37 1.94 18.59; F196 3.59 3.26 16.43; Al197 1.87 0.31 19.76; C198 -0.07 0.60 19.65; H199 -0.36 1.60 19.96; H200 -0.49 0.43 18.65; H201 -0.61 -0.09 20.31; C202 2.85 0.80 21.38; H203 2.68 0.07 22.18; H204 3.93 0.84 21.22; H205 2.55 1.77 21.78; C206 2.64 -1.11 18.61; H207 3.70 -0.97 18.38; H208 2.57 -2.06 19.15; H209 2.10 -1.27 17.67", "saddle 1": "Al44 0.61 7.30 14.61; F181 3.51 0.84 16.38; F183 1.04 3.32 16.56; Al193 2.30 2.01 17.08; F194 1.06 0.85 16.39; F195 2.40 2.75 18.62; F196 3.58 3.22 16.39; Al197 1.70 1.47 19.85; C198 -0.22 1.76 19.64; H199 -0.53 2.74 19.99; H200 -0.58 1.66 18.60; H201 -0.80 1.03 20.21; C202 2.64 1.76 21.53; H203 2.32 1.05 22.30; H204 3.73 1.65 21.44; H205 2.46 2.76 21.94; C206 2.43 -0.08 18.79; H207 3.52 -0.17 18.70; H208 2.19 -0.72 19.65; H209 1.96 -0.60 17.96", "saddle 2": "Al44 0.60 7.31 14.61; F181 3.50 0.84 16.37; F183 1.00 3.33 16.57; Al193 2.32 2.13 17.13; F194 1.06 0.83 16.37; F195 2.50 4.02 18.47; F196 3.62 3.23 16.39; Al197 1.96 3.64 20.04; C198 0.05 3.84 20.28; H199 -0.21 4.88 20.46; H200 -0.51 3.52 19.39; H201 -0.33 3.26 21.13; C202 3.32 3.60 21.42; H203 3.13 2.81 22.16; H204 4.32 3.45 21.02; H205 3.34 4.54 21.98; C206 2.25 1.34 18.92; H207 3.14 1.51 19.53; H208 1.34 1.58 19.50; H209 2.18 0.25 18.81", "the path's end": "Al44 0.67 7.35 14.70; F181 3.79 0.59 16.45; F183 0.52 4.29 16.46; Al193 2.73 1.75 17.22; F194 1.31 0.93 16.49; F195 1.00 6.91 16.41; F196 3.70 3.09 16.51; Al197 0.70 5.68 17.69; C198 -1.07 5.85 18.44; H199 -1.07 6.49 19.33; H200 -1.81 6.27 17.76; H201 -1.45 4.87 18.77; C202 2.38 5.47 18.62; H203 2.32 4.83 19.50; H204 3.20 5.12 18.00; H205 2.68 6.46 18.97; C206 2.55 1.88 19.11; H207 3.41 2.38 19.56; H208 1.66 2.43 19.40; H209 2.47 0.88 19.54", "the deeper bound state": "Al17 7.39 0.35 14.72; F179 7.00 -2.62 16.49; F181 3.50 0.83 16.37; F183 1.03 3.38 16.58; Al193 2.30 2.06 17.06; F194 1.06 0.81 16.40; F195 7.76 -0.10 16.42; F196 3.59 3.26 16.41; Al197 7.57 -1.35 17.70; C198 9.32 -1.91 18.29; H199 9.61 -2.89 17.88; H200 10.09 -1.19 18.00; H201 9.38 -2.02 19.38; C202 5.99 -0.86 18.71; H203 5.13 -0.68 18.07; H204 5.70 -1.63 19.43; H205 6.15 0.06 19.29; C206 2.38 1.98 18.97; H207 3.38 2.24 19.33; H208 1.67 2.65 19.45; H209 2.16 0.97 19.32"}, "notes_on_the_results": {"doubts": ["The path's start lies 1.29 eV above the adsorbed complex. No path up to it was converged, so a higher saddle may lie there.", "The barrier counts from a state in which one of the gas's ligands is also bonded to another metal atom than the reacting one, and so includes its release from there.", "In the adsorbed complex, from which the barrier counts, the gas is bonded to Al29 and F184 and not to the reacting site. In r²SCAN+rVV10 1.29 eV of that value is its move from there to the path's start."]}, "run_times": ["search for a molecule's low forms with the learned potential OrbMol-v2, 2 runs (10 to 13 atoms): 18 s each on 8 vCPUs (AMD EPYC).", "search for the step's paths with the learned potential PET-MAD and D3(BJ) (209 atoms): 14,998 s on 16 vCPUs (AMD EPYC).", "r²SCAN+rVV10 relaxation, with the learned potential PET-MAD choosing the steps, 12 runs (196 to 209 atoms): 112 to 884 s each on 16 vCPUs (AMD EPYC, Intel Xeon).", "r²SCAN+rVV10 single point, with a search for lower electronic states, 18 runs (196 to 209 atoms): 98 to 239 s each on 16 vCPUs (AMD EPYC, Intel Xeon).", "r²SCAN+rVV10 relaxation of a molecule in the DFT code, with the learned potential PET-MAD choosing the steps, 3 runs (10 to 13 atoms): 21 to 46 s each on 8 vCPUs (AMD EPYC).", "r²SCAN+rVV10 single point of a molecule in the DFT code, with a search for lower electronic states, 5 runs (10 to 13 atoms): 24 to 50 s each on 8 vCPUs (AMD EPYC).", "r²SCAN+rVV10 search for saddles and their ends in the DFT code, with the learned potential PET-MAD choosing the steps (209 atoms): 7,656 s on 16 vCPUs (Intel Xeon).", "rev-vdW-DF2 single point of a molecule in the DFT code, with a search for lower electronic states, 4 runs (10 to 13 atoms): 19 to 35 s each on 8 vCPUs (AMD EPYC, Intel Xeon).", "RPBE single point of a molecule in the DFT code, with a search for lower electronic states, 4 runs (10 to 13 atoms): 11 to 19 s each on 8 vCPUs (AMD EPYC, Intel Xeon).", "HSE06-D3(BJ) single point of a molecule in the DFT code, with a search for lower electronic states, 4 runs (10 to 13 atoms): 29 to 46 s each on 8 vCPUs (AMD EPYC, Intel Xeon).", "ωB97M-V single point of a molecule in the DFT code, with a search for lower electronic states, 2 runs (10 to 13 atoms): 108 to 118 s each on 8 vCPUs (AMD EPYC, Intel Xeon).", "rev-vdW-DF2 single point, with a search for lower electronic states, 4 runs (196 to 209 atoms): 75 to 110 s each on 16 vCPUs (AMD EPYC).", "RPBE single point, with a search for lower electronic states, 4 runs (196 to 209 atoms): 74 to 98 s each on 16 vCPUs (AMD EPYC, Intel Xeon).", "HSE06-D3(BJ) single point, with a search for lower electronic states, 3 runs (196 to 199 atoms): 17 to 22 s each on one H200.", "ωB97M-V single point, with a search for lower electronic states, 2 runs (196 to 209 atoms): 44 to 54 s each on one H100.", "rev-vdW-DF2 single points on 5 structures in the DFT code, with a search for lower electronic states (209 atoms): 3,047 s on 16 vCPUs (Intel Xeon).", "RPBE single points on 5 structures in the DFT code, with a search for lower electronic states (209 atoms): 441 s on 16 vCPUs (AMD EPYC).", "HSE06-D3(BJ) single points on 5 structures in the DFT code, with a search for lower electronic states (209 atoms): 6,967 s on 16 vCPUs (Intel Xeon).", "a run of the DFT code that needed more memory (199 atoms): 1,648 s on 16 vCPUs (Intel Xeon).", "ωB97M-V single points on 5 structures in the DFT code, with a search for lower electronic states (209 atoms): 269 s on one H100.", "r²SCAN+rVV10 force constants by finite differences in the DFT code, 6 runs (196 to 209 atoms): 732 to 5,304 s each on 16 vCPUs (AMD EPYC, Intel Xeon).", "r²SCAN+rVV10 force constants by finite differences in the DFT code, 2 runs (10 to 13 atoms): 368 to 507 s each on 8 vCPUs (AMD EPYC, Intel Xeon).", "search for bound states with the learned potential PET-MAD and D3(BJ) (209 atoms): 609 s on 16 vCPUs (AMD EPYC).", "HSE06-D3(BJ) single point, with a search for lower electronic states (209 atoms): 24 s on one H100.", "ωB97M-V single point, with a search for lower electronic states, 2 runs (196 to 199 atoms): 52 to 60 s each on one H200.", "search for low forms with the learned potential PET-MAD and D3(BJ) (199 atoms): 2,636 s on 16 vCPUs (Intel Xeon).", "r²SCAN+rVV10 relaxation of a molecule in the DFT code, with the learned potential OrbMol-v2 choosing the steps, 2 runs (10 to 13 atoms): 20 to 28 s each on 16 vCPUs (AMD EPYC).", "a run of the DFT code that needed more memory, 2 runs (10 to 13 atoms): 31 to 49 s each on 8 vCPUs (AMD EPYC).", "ωB97M-V single point of a molecule in the DFT code, with a search for lower electronic states, 2 runs (10 to 13 atoms): 19 s each on one H200."]}